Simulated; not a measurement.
{"formula": "FeAl", "space_group": "Imma", "property": "electric field gradients and quadrupole couplings", "method": {"name": "r²SCAN", "program": "dft", "known_error": "In our tests on 74 crystals, none a known magnet or with a U, 83 quadrupole couplings lay typically 10% from the measured ones, but small ones can be far off, and in four salts with nearly degenerate d orbitals Fe's Mössbauer splittings were mostly 1.6 to 3 times too large."}, "notes": ["The gradients are for atoms at rest. Vzz is the tensor's principal value of largest size. A coupling is the size of eQVzz/h, for the isotope's tabulated quadrupole moment Q (Stone, IAEA, INDC(NDS)-0833, 2021).", "The gradients are those of the magnetic state, whose order, uneven filling of the orbitals or slight distortion can give a site a gradient or an asymmetry that the structure's symmetry forbids. Where it makes a site's atoms differ, the largest is given. An NQR line leaves out the hyperfine field of that order, which would split it.", "The remaining notes are on the crystal's structure and ground state.", "r²SCAN puts the magnetic metals Cr, Fe and Co too low in energy beside many of their compounds, so one that has been made can seem unstable, most of all where that element is among its competing phases.", "A non-collinear magnetic order, of which none was calculated, may be lower.", "r²SCAN can give a metal moments that are too large, or that the real one lacks, and can choose the wrong order."], "caution": "Some of these results are doubtful; see the notes after them.", "values": {"sites": {"Fe": {"Vzz_1e21_V_per_m2": 3.03, "asymmetry": 0.75}, "Al": {"Vzz_1e21_V_per_m2": -1.26, "asymmetry": 0.49, "Vzz_axis": "at 38° to its shortest bond (to Fe)", "isotope": "27Al", "quadrupole_coupling_size_MHz": 4.47, "highest_NQR_line_MHz": 1.28}}}, "structure": {"cell": {"a": 3.106, "b": 4.005, "c": 8.205}, "sites": [["Fe", "4e", 0, 0.25, 0.1391], ["Al", "4e", 0, 0.25, 0.6141]], "relaxed_in": "r²SCAN", "starting_structure": "a calculated one from the Alexandria database"}, "ground_state": {"method": "r²SCAN", "program": "dft", "energy_above_hull_meV_per_atom": 4, "magnetic_order": "antiferromagnetic"}, "notes_on_the_results": {"notes": ["By Löwdin's projections, Al's p orbital along the axis of Vzz holds 0.90 electrons, and the two across it 0.81 each on average. These counts move charge from anions to cations, so they compare only between sites with like neighbours, and to about 0.03 electron. In our tests an imbalance of under 0.2 electron followed the gradient poorly.", "At Fe, a coarser mesh of k-points may change the gradient by up to a quarter, or by 0.04 × 10²¹ V/m² where it is small.", "The remaining notes are on the crystal's structure and ground state.", "In its magnetic order, a distortion strains the crystal by up to 1.0%, which is averaged out in the structure that is given."]}, "run_times": {"this_property": ["r²SCAN single point with electric field gradients, 2 runs (8 atoms, spin-polarised): 29 s (1,920 k-points) and 73 s (4,500 k-points) on 16 vCPUs (AMD EPYC).", "r²SCAN single point (8 atoms, 2,304 k-points, spin-polarised): 43 s on 16 vCPUs (AMD EPYC).", "Together these used 39 vCPU-minutes."]}}